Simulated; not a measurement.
{"formula": "TiZnAl2", "space_group": "P4/mmm", "property": "Bader charges", "method": {"name": "r²SCAN, with Bader's analysis of the density", "program": "our DFT code", "known_error": "In our tests on over 100 crystals, our DFT code's and VASP's mean charges of an element differed by 0.01 e in the median, and by about 0.3 e at most, in perchlorates, where our DFT code's match a calculation with all the electrons."}, "notes": ["A Bader charge is not an oxidation state: in a salt it's usually smaller, and in an alloy it also counts how the atoms share the space.", "Our own script averages the atoms' charges, and gives any maximum of the density on a bond between two like atoms of a non-metal or metalloid to those atoms.", "Electrons between the atoms, as in an electride, count as an atom's unless the density has a maximum there."], "values": {"mean_charges_e": {"Ti": 0.98, "Zn": -0.94, "Al": -0.02}, "mean_basin_volumes_Å3": {"Ti": 11.8, "Zn": 17.8, "Al": 15.3}}, "structure": {"cell": {"a": 3.947, "c": 3.862}, "sites": [["Ti", "1a", 0, 0, 0], ["Zn", "1c", 0.5, 0.5, 0], ["Al", "2e", 0, 0.5, 0.5]], "relaxed_in": "r²SCAN", "starting_structure": "a calculated one from the Materials Project"}, "ground_state": {"method": "r²SCAN", "program": "our DFT code", "energy_above_hull_meV_per_atom": 0, "magnetic_order": "none"}, "run_times": {"this_property": ["Our DFT code, r²SCAN single point with Bader charges (4 atoms, 3,528 k-points): 20 s on 4 vCPUs (AMD EPYC)."]}}